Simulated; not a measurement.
{"formula": "NaBa2AgO4", "space_group": "P4/mmm", "property": "band gap", "method": {"name": "HSE06, without phonons or spin–orbit coupling, but for the values that name the coupling", "program": "dft", "known_error": "In our one test on a compound with trivalent Cu, Ag or Au, the mixed-valent AgO, HSE06's gap was a few tenths of an eV narrower than the measured one, though it often overstates other metals' gaps between d levels."}, "structure": {"cell": {"a": 6.058, "c": 3.649}, "sites": [["Na", "1a", 0, 0, 0], ["Ag", "1c", 0.5, 0.5, 0], ["Ba", "2e", 0, 0.5, 0.5], ["O", "4j", 0.2639, 0.2639, 0]], "relaxed_in": "r²SCAN", "starting_structure": "a calculated one, made by putting other elements into a structure from the Materials Project or the Crystallography Open Database and relaxing it with the learned potential PET-OMat"}, "values": {"band_gap_eV": 2.38, "gap_type": "direct", "valence_top_at": "M", "conduction_bottom_at": "M", "least_direct_gap_eV": 2.38, "band_gap_with_spin_orbit_eV": 2.37}, "ground_state": {"method": "r²SCAN", "program": "dft", "energy_above_hull_meV_per_atom": 0, "band_gap_eV": 1.19, "magnetic_order": "none"}, "notes_on_the_results": {"notes": ["The valence bands are as high at Z, to within 0.01 eV.", "The gap with spin–orbit coupling is HSE06's, less the 0.01 eV that the coupling takes from the gap in r²SCAN on this structure.", "In hindsight, the test on AgO probably shows no error of HSE06's."]}, "run_times": {"this_property": ["HSE06 single point with band energies (8 atoms, 128 k-points, bands at 2 k-points): 20 s on 16 vCPUs (Intel Xeon).", "r²SCAN+SOC single point with band energies (8 atoms, 72 k-points, with a search for the band edges over many further k-points): 4 s on 16 vCPUs (AMD EPYC).", "Together these used 6.4 vCPU-minutes.", "Of these, the runs added for a study of the band edges with spin–orbit coupling (methods run: r²SCAN+SOC) used 64 vCPU-seconds.", "A calculation may also rest on runs that weren't added for it."]}}